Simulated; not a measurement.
{"formula": "La8SbAs3Te4", "space_group": "R-3m", "property": "orbital make-up of the electronic states", "method": {"name": "r²SCAN+rVV10, with Löwdin's projections of the states", "program": "our DFT code", "known_error": "In our tests on 61 crystals, our DFT code and VASP agreed within 0.05 eV on a centre and 1 point on a share nine times in ten, but another choice of orbitals often changes a share by 10 to 60% of itself, and typically moves a centre by 0.1 eV, or by 0.3 for an early metal's d and 0.7 for a metal's p."}, "notes": ["Our DFT code projects the states on free atoms' orbitals, made orthogonal by Löwdin's method, and our own script averages over energy, so counts and shares are approximate.", "A shell's centre is the mean energy of the middle 80% of its filled states, over all its element's atoms, and its marks are the means around their 10% and 90% points. Its count includes its share of the bonds, so a formally empty shell has one too.", "Energies are from the Fermi level, and states are counted down to −12 eV, or −17 for La 5d, Sb 5s, Sb 5p, As 4s, As 4p, Te 5s and Te 5p. A shell may have gaps between its marks, so its centre is a mean and needn't be a level. Weight in a distant band can pull a mark far out, and the centre too.", "Densities of states are of both spins, and are converged to about 5%, except beside narrow peaks and in dips. Those at the Fermi level are averaged over about 0.1 eV, so beside a steep edge they take in its tail.", "The rest of the states lies in shells that aren't named, such as most elements' outer s, or in no orbital, as between the atoms. Most metals' empty p shells aren't projected on, so their neighbours' counts and shares take in part of that weight.", "The d shell of La is wide enough to take in part of the neighbours' states, so its weight in the filled states and at the Fermi level can be too high.", "The f shell of La is empty in the free atom, so its count is mixed in from other states, and its weight in the filled states and at the Fermi level depends much on the projection.", "These states are calculated without spin–orbit coupling, which would split Sb 5p and Te 5p."], "structure": {"cell": {"a": 8.946, "c": 22.324}, "sites": [["La", "6c", 0, 0, 0.259], ["La", "18h", 0.162, 0.838, 0.5903], ["Sb", "3a", 0, 0, 0], ["As", "9e", 0.5, 0, 0], ["Te", "3b", 0, 0, 0.5], ["Te", "9d", 0.5, 0, 0.5]], "relaxed_in": "r²SCAN+rVV10", "starting_structure": "a calculated one from the Alexandria database"}, "values": {"filled_shells": {"La 5d": {"electrons_per_atom": 2.1, "centre_eV": null, "lower_mark_eV": null, "upper_mark_eV": -0.4}, "La 4f": {"electrons_per_atom": 0.2, "centre_eV": -2.19, "lower_mark_eV": -4.8, "upper_mark_eV": -0.2}, "Sb 5s": {"electrons_per_atom": 1.4, "centre_eV": -9.3, "lower_mark_eV": -9.3, "upper_mark_eV": -9.1}, "Sb 5p": {"electrons_per_atom": 3.7, "centre_eV": -2.42, "lower_mark_eV": -3.5, "upper_mark_eV": -2.0}, "As 4s": {"electrons_per_atom": 1.5, "centre_eV": -10.59, "lower_mark_eV": -10.7, "upper_mark_eV": -10.5}, "As 4p": {"electrons_per_atom": 3.8, "centre_eV": -2.61, "lower_mark_eV": -3.5, "upper_mark_eV": -2.2}, "Te 5s": {"electrons_per_atom": 1.6, "centre_eV": -11.95, "lower_mark_eV": -12.2, "upper_mark_eV": -11.7}, "Te 5p": {"electrons_per_atom": 4.4, "centre_eV": -3.69, "lower_mark_eV": -4.5, "upper_mark_eV": -2.5}}, "states_at_the_fermi_level_per_eV_per_atom": 0.42, "mean_states_per_eV_per_atom_in_ranges_from_the_fermi_level": {"−1.5 to 0 eV": 0.17, "−0.3 to 0 eV": 0.41, "0 to 0.3 eV": 0.43, "0 to 1.5 eV": 1.02}, "shares_at_the_fermi_level_percent": {"La 5d": 76, "La 4f": 12, "Te 5p": 4, "As 4p": 2, "Sb 5p": 1, "the rest": 4}, "states_at_the_fermi_level_per_eV_per_atom_of_its_element": {"La 5d": 0.63, "La 4f": 0.098, "Sb 5s": 0.002, "Sb 5p": 0.077, "As 4s": 0.002, "As 4p": 0.055, "Te 5s": 0.002, "Te 5p": 0.067}}, "ground_state": {"method": "r²SCAN+rVV10", "program": "our DFT code", "energy_above_hull_meV_per_atom": 9, "magnetic_order": "none"}, "notes_on_the_results": {"notes": ["Part of La 5d lies far down, among the s bands, which pull its lower mark down to −8.2 eV, and can pull its centre too, which comes out at −2.93 eV, so neither is given as a value.", "Within 1.5 eV of the Fermi level the density of states, per eV and atom and averaged over about 0.1 eV, is highest (4.57) at the upper end of that range. Unaveraged, it is under 0.002, as in a gap or a very light band, from about −1.61 to −1.16 eV."]}, "run_times": {"this_property": ["Our DFT code, r²SCAN+rVV10 single point with density of states (16 atoms, 5×5×5 k-mesh, 9×9×9 k-mesh for the density of states): 64 s on 16 vCPUs (AMD EPYC)."]}}